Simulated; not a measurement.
{"formula": "Ti4VN5", "space_group": "C2/m", "property": "magnetic ground state among collinear orders", "method": {"name": "r²SCAN", "program": "dft", "known_error": "On metals of V to Ni other than oxides and halides in our tests, it told rightly whether a magnet has a net moment or is an antiferromagnet in 82 of 96, made strong magnets' net moments 14% too large on average, and gave moments to 13 of 22 that have no magnetic order. Its competing phases and elements may have used any of our builds. Put on one zero, their energies agreed within 0.13 meV per atom in nine of ten, but about one magnetic run in fifty ended in another state."}, "notes": ["The moments are spins alone, and a site's is that within a sphere whose radius is about 0.4 of its atom's shortest bond.", "A label such as Ti1 counts that element's sites, in the structure's order.", "Plain r²SCAN's moments in the antiferromagnetic metals that we tested were about right where the measured ones are large, but 1 to 2 μB too high where those are about 2 μB or less. Plain r²SCAN also gives moments, small or large, to many metals that have no magnetic order."], "caution": "Some of these results are doubtful; see the notes after them.", "structure": {"cell": {"a": 9.899, "b": 2.985, "c": 7.311, "beta": 119.56}, "sites": [["Ti", "4i", 0.2041, 0, 0.802], ["Ti", "4i", 0.4029, 0, 0.6045], ["V", "2a", 0, 0, 0], ["N", "2c", 0, 0, 0.5], ["N", "4i", 0.2005, 0, 0.3007], ["N", "4i", 0.3987, 0, 0.1009]], "relaxed_in": "r²SCAN", "starting_structure": "a calculated one from the Alexandria database"}, "values": {"magnetic_order": "antiferromagnetic", "kind_of_order_is_decided_in_this_method": true, "net_moment_μB_per_formula_unit": 0.0, "site_moments_μB": {"Ti1": [0.07, -0.07, 0.03, -0.03], "Ti2": [0.05, -0.05], "V": [1.36, -1.36]}, "list_of_orders": [{"order": "the ground state's order (spins opposed in all of the V–V pairs at 2.99 Å, half at 6.67 Å and half at 7.31 Å)", "energy_meV_per_magnetic_atom": -35}, {"order": "spins opposed in all of the V–V pairs at 2.99 Å, half at 6.67 Å and all at 7.31 Å", "energy_meV_per_magnetic_atom": -35}, {"order": "spins opposed in all of the V–V pairs at 2.99 Å, half at 6.67 Å and none at 7.31 Å", "energy_meV_per_magnetic_atom": -23}, {"order": "spins opposed in half of the V–V pairs at 2.99 Å, 1/4 at 6.67 Å and all at 7.31 Å", "energy_meV_per_magnetic_atom": -8.4}, {"order": "parallel spins", "energy_meV_per_magnetic_atom": 0}]}, "ground_state": {"method": "r²SCAN", "program": "dft", "energy_above_hull_meV_per_atom": 12}, "notes_on_the_results": {"notes": ["By their coarse meshes of k-points, the list's energies can be several meV off.", "Spins are opposed in all of the V–V pairs at 2.98 Å.", "This is the lowest state found from ten collinear starts. The list's distances and energies, per V, are from rougher runs with fewer k-points, on the structure relaxed from parallel spins. With the two compared states relaxed and with the full k-points, this state lies 49 meV per V below parallel spins. The list leaves out further states, from +19.8 up.", "By our own fit to the orders' energies, the couplings compete. So a non-collinear order, which this search leaves out, may be lower on the undistorted crystal, although this order's distortion can make up for that.", "In its magnetic order, a distortion shifts atoms by up to 0.02 Å, which is averaged out in the structure that is given."]}}